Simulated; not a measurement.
{"formula": "BaNd2ZnO5", "space_group": "I4/mcm", "property": "band gap under pressure", "method": {"name": "r²SCAN, from cells of slightly less and more volume with the shape and atoms relaxed, at 0 K", "program": "our DFT code", "known_error": "In our tests of r²SCAN on nine mostly stiff crystals without moments, the gap's dE/d ln V was on average 1.0 eV from the measured one and its dE/dP 7 meV per GPa, though a soft crystal's error per GPa can be many times that; none of those tests used our PAW files with 4f in the core."}, "notes": ["With 4f held in the core, the band edges are those of the other electrons, and the real crystal may have a 4f level between them.", "The remaining notes are on the crystal's structure and ground state.", "Nd is calculated as trivalent, with its 4f electrons held in the core, so their moment and levels are left out. Its PAW file is pslibrary's, regenerated with an added f projector that was set by agreement with VASP.", "The gap in r²SCAN is usually too narrow, but the 4f levels that are left out, above all Pr's and Tb's, can really lie inside a wide gap, and make the real one narrower still."], "caution": "Some of these results are doubtful; see the notes after them.", "values": {"gap_slope_with_pressure_meV_per_GPa": -8.0, "gap_slope_with_log_volume_eV": 1.03, "least_direct_gap_slope_with_log_volume_eV": 0.02, "hydrostatic_bulk_modulus_GPa": 128}, "structure": {"cell": {"a": 6.771, "c": 11.561}, "sites": [["Ba", "4a", 0, 0, 0.25], ["Nd", "8h", 0.1726, 0.6726, 0], ["Zn", "4b", 0, 0.5, 0.25], ["O", "4c", 0, 0, 0], ["O", "16l", 0.1442, 0.6442, 0.3687]], "relaxed_in": "r²SCAN", "starting_structure": "a measured one from the Crystallography Open Database"}, "ground_state": {"method": "r²SCAN", "program": "our DFT code", "energy_above_hull_meV_per_atom": 0, "band_gap_eV": 3.5, "magnetic_order_without_4f_moments": "none"}, "notes_on_the_results": {"notes": ["With 2% less and more volume (steps of 0.02 in ln V), and the shape and atoms relaxed, the pressure changes by +2.68 and −2.46 GPa, which is a bulk modulus of 128 GPa. Each 1% of volume changes a by 0.34% and c by 0.32%.", "The r²SCAN gap changes by −21 meV when squeezed and by +20 meV when stretched, so dE/d ln V is 1.03 eV and dE/dP is −8.0 meV per GPa.", "The least direct gap changes by −1 meV when squeezed and by 0 meV when stretched, so its dE/d ln V is 0.02 eV and its dE/dP is −0.2 meV per GPa.", "A slope of under 1 eV in the volume is within the method's error, so even its sign is unsure."]}, "run_times": {"this_property": ["Our DFT code, r²SCAN relaxation in a fixed cell, 5 runs (18 atoms, 144 k-points): from 7 s (1 step) to 15 s (4 steps) on 16 vCPUs (AMD EPYC), summing to 57 s.", "Our DFT code, r²SCAN single point with band energies, 3 runs (18 atoms, 32 k-points, bands at 31 k-points): 16 s each on 4 vCPUs (AMD EPYC), summing to 48 s.", "Together these used 18 vCPU-minutes."]}}